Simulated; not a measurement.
{"formula": "Sc5AsSe4", "space_group": "Immm", "property": "electric field gradients and quadrupole couplings", "method": {"name": "r²SCAN", "program": "dft", "known_error": "In our tests on 74 crystals, 83 quadrupole couplings of various elements lay typically 10% from the measured ones, and within 25% four times in five, though small ones can be far off."}, "notes": ["The gradients are for atoms at rest. Vzz is the tensor's principal value of largest size. A coupling is the size of eQVzz/h, for the isotope's tabulated quadrupole moment Q (Stone, IAEA, INDC(NDS)-0833, 2021). A site's number counts its element's sites in the structure's order."], "values": {"sites": {"Sc1": {"Vzz_1e21_V_per_m2": -2.42, "asymmetry": 0.03, "isotope": "45Sc", "quadrupole_coupling_size_MHz": 12.9, "highest_NQR_line_MHz": 2.76}, "Sc2": {"Vzz_1e21_V_per_m2": -0.07, "asymmetry": 0.27, "isotope": "45Sc", "quadrupole_coupling_size_MHz": 0.356, "highest_NQR_line_MHz": 0.076}, "Sc3": {"Vzz_1e21_V_per_m2": 1.06, "asymmetry": 0.27, "isotope": "45Sc", "quadrupole_coupling_size_MHz": 5.62, "highest_NQR_line_MHz": 1.19}, "As": {"Vzz_1e21_V_per_m2": 1.96, "asymmetry": 0.24, "Vzz_axis": "along b (towards a neighbouring Sc)", "isotope": "75As", "quadrupole_coupling_size_MHz": 14.7, "highest_NQR_line_MHz": 7.43}, "Se1": {"Vzz_1e21_V_per_m2": -0.95, "asymmetry": 0.53}, "Se2": {"Vzz_1e21_V_per_m2": 0.37, "asymmetry": 0.47}}}, "structure": {"cell": {"a": 3.865, "b": 5.454, "c": 19.349}, "sites": [["Sc", "2a", 0, 0, 0], ["Sc", "4i", 0, 0, 0.2013], ["Sc", "4i", 0, 0, 0.4045], ["As", "2d", 0.5, 0, 0.5], ["Se", "4j", 0.5, 0, 0.1011], ["Se", "4j", 0.5, 0, 0.3011]], "relaxed_in": "r²SCAN", "starting_structure": "a calculated one from the Alexandria database"}, "ground_state": {"method": "r²SCAN", "program": "dft", "energy_above_hull_meV_per_atom": 20, "magnetic_order": "none"}, "notes_on_the_results": {"notes": ["By Löwdin's projections, As's p orbital along the axis of Vzz holds 1.40 electrons, and the two across it 1.40 each on average. These counts move charge from anions to cations, so they compare only between sites with like neighbours, and to about 0.03 electron. In our tests an imbalance of under 0.2 electron followed the gradient poorly.", "At Sc1, Sc2, Sc3, Se1 and Se2, a coarser mesh of k-points may change the gradient by up to a quarter, or by 0.04 × 10²¹ V/m² where it is small."]}, "run_times": {"this_property": ["r²SCAN single point with electric field gradients, 2 runs (10 atoms): 17 s (960 k-points) and 24 s (2,160 k-points) on 16 vCPUs (AMD EPYC).", "r²SCAN single point (10 atoms, 480 k-points): 33 s on 4 vCPUs (AMD EPYC).", "Together these used 13 vCPU-minutes."]}}